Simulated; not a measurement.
{"formula": "Cs2Hg(CO3)2", "space_group": "C2/m", "property": "effective masses", "method": {"name": "r²SCAN without spin–orbit coupling or phonons, as the bare bands' conductivity masses, averaged over each edge's carriers at 300 K", "program": "The DFT code and BoltzTraP2 26.3.1"}, "notes": ["A carrier's mass is the harmonic mean over directions.", "The distance to the next band is the least at one k-point, among the states within 0.1 eV of the edge.", "Spin–orbit coupling on its heavy atoms can change the masses markedly.", "Values are capped at 50 mₑ. A heavier mass is only rough, and the interpolation's noise can make it far too light.", "Coordinates of k are in the reciprocal axes of the conventional cell.", "The remaining notes are on the crystal's structure and ground state.", "The gap in r²SCAN is typically 20 to 30% too narrow, by our tests."], "caution": "Some of these results are doubtful; see the notes after them.", "values": {"electron_mass_mₑ": 0.82, "electron_masses_by_direction_mₑ": {"along b": 0.32, "at 3° from the normal to the ab plane": 2.4, "at 3° from a": 9.0}, "electron_density_of_states_mass_mₑ": 1.6, "effective_density_of_conduction_states_at_300_K_per_cm3": 5e+19, "conduction_bottom_at": "Γ", "distance_to_the_next_conduction_band_eV": 2.64, "hole_mass_mₑ": 1.7, "hole_masses_by_direction_mₑ": {"along b": 0.57, "at 2° from [10−1]": 37, "at 21° from the normal to the ab plane": "over 50"}, "hole_density_of_states_mass_mₑ": 6.7, "effective_density_of_valence_states_at_300_K_per_cm3": 4.3e+20, "valence_top_at": "zone-boundary point k = (1, 0, −0.5)", "distance_to_the_next_valence_band_eV": 0.61}, "structure": {"cell": {"a": 12.066, "b": 5.188, "c": 7.125, "beta": 114.14}, "sites": [["Cs", "4i", 0.1853, 0, 0.6875], ["Hg", "2a", 0, 0, 0], ["C", "4i", 0.4974, 0, 0.2113], ["O", "4i", 0.3838, 0, 0.1137], ["O", "8j", 0.0597, 0.2856, 0.266]], "relaxed_in": "r²SCAN", "starting_structure": "a calculated one from the Alexandria database"}, "ground_state": {"method": "r²SCAN", "program": "dft", "energy_above_hull_meV_per_atom": 13, "magnetic_order": "none"}, "notes_on_the_results": {"notes": ["Holes, whose edge lies at the zone-boundary point k = (1, 0, −0.5): 0.57 mₑ along b, 36.8 at 2° from [10−1] and 85 at 21° from the normal to the ab plane, with a harmonic mean of 1.68. Their density-of-states mass, with all bands and valleys, is 6.67 mₑ. At the edge's own wavevector, the next band lies 0.75 eV lower. Among the states within 0.1 eV of the edge, that vertical distance falls to about 0.61 eV.", "The gap of these bands, 1.41 eV, is well under HSE06's with spin–orbit coupling, 2.53, so their edges may be other states than the real ones, or have other shapes."], "on_the_method": {"known_error": "These bands' gap is far from HSE06's, which our tests don't cover, and a light band's mass can then be off by a factor of two or more."}}, "run_times": {"this_property": ["r²SCAN single point with band energies, 2 runs (11 atoms, 48 k-points): 4 s (bands at 1 k-point) and 10 s (bands at 86 k-points) on 4 vCPUs (AMD EPYC).", "r²SCAN single point with band energies, 4 runs (11 atoms, 48 k-points): from 11 s (bands at 320 k-points) to 19 s (bands at 255 k-points) on 16 vCPUs, summing to 61 s.", "BoltzTraP2, band interpolation and Boltzmann transport (11 atoms, 2 bands, 595 irreducible k-points): 5 s on 4 vCPUs (AMD EPYC).", "Together these used 18 vCPU-minutes."]}}